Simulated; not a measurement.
{"formula": "Cs3PuBr6", "space_group": "P2_1/c", "property": "Bader charges", "method": {"name": "r²SCAN+U (U = 1 eV on Pu), with Bader's analysis of the density", "program": "our DFT code", "known_error": "In our tests on over 100 crystals, our DFT code's and VASP's mean charges of an element differed by 0.01 e in the median, and by about 0.3 e at most, in perchlorates, where our DFT code's match a calculation with all the electrons."}, "notes": ["A Bader charge is not an oxidation state: in a salt it's usually smaller, and in an alloy it also counts how the atoms share the space.", "Our own script averages the atoms' charges, and gives any maximum of the density on a bond between two like atoms of a non-metal or metalloid to those atoms.", "The values leave out spin–orbit coupling.", "The remaining notes are on the crystal's structure and ground state.", "With spin–orbit coupling a gap in r²SCAN+U is usually too narrow, so it needn't be nearer the real one than the gap without.", "r²SCAN+U can choose the wrong magnetic order, or give one to a crystal that really has none."], "caution": "The crystal's structure or ground state is in some doubt; see the notes after the results.", "structure": {"cell": {"a": 8.365, "b": 9.081, "c": 14.869, "beta": 126.37}, "sites": [["Cs", "2a", 0, 0, 0], ["Cs", "4e", 0.2755, 0.0758, 0.7448], ["Pu", "2d", 0.5, 0, 0.5], ["Br", "4e", 0.1541, 0.0534, 0.2761], ["Br", "4e", 0.2656, 0.6694, 0.0467], ["Br", "4e", 0.4104, 0.2324, 0.0711]], "relaxed_in": "r²SCAN+U (U = 1 eV on Pu)", "starting_structure": "a calculated one from the Alexandria database"}, "values": {"mean_charges_e": {"Cs": 0.86, "Pu": 1.96, "Br": -0.76}, "mean_basin_volumes_Å3": {"Cs": 41.3, "Pu": 21.5, "Br": 45.8}}, "ground_state": {"method": "r²SCAN+U", "program": "our DFT code", "energy_above_hull_meV_per_atom": 21, "magnetic_order": "ferromagnetic", "kind_of_order_is_decided_in_this_method": false}, "notes_on_the_results": {"notes": ["The basins leave out 8% of the cell, where the density is under 0.001 electrons per bohr³.", "The remaining notes are on the crystal's structure and ground state.", "The crystal lies 21 meV per atom above another structure of this formula, one built by analogy with a form of Cs₃LaBr₆, in space group P2_1/c too but with its atoms arranged differently.", "The ground state's moments on plutonium are the spins alone, without the orbital moments that spin–orbit coupling brings. The real moments on plutonium, and their order, may be quite different, or they may vanish.", "The magnetic order is undecided, since the lowest states are too close to rank with confidence. The spins lie 8.4 Å or more apart and hardly couple, so they would be paramagnetic at all but the lowest temperatures."]}, "run_times": {"this_property": ["Our DFT code, r²SCAN+U single point with Bader charges (20 atoms, 48 k-points, spin-polarised): 82 s on 16 vCPUs (Intel Xeon)."]}}